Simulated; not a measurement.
{"formula": "BaIrSn2Ge", "space_group": "I4mm", "property": "Mössbauer parameters", "of": {"nucleus": "119Sn"}, "method": {"name": "r²SCAN", "program": "dft", "known_error": "In our tests its isomer shifts missed 27 measured ones by 0.12 mm/s on average, and its splittings were typically a quarter off, and too large for tin(II)."}, "notes": ["The parameters are for atoms at rest. Velocities are for the γ ray of 23.87 keV. The splitting has the sign of eQVzz, for the excited level's tabulated quadrupole moment Q of −132 mb (Stone, IAEA, INDC(NDS)-0833, 2021).", "The isomer shift is against CaSnO₃ or SnO₂, from the density at the nucleus by a straight line that is fitted to the measured shifts of 27 sites. How well it ranks similar crystals hasn't been tested.", "Spin–orbit coupling is left out, which can move the gradients at and beside Ir and Sn. In our tests it moved some heavy elements' by next to nothing, and Bi's in Bi₂Se₃ by over half."], "structure": {"cell": {"a": 4.779, "c": 10.905}, "sites": [["Ba", "2a", 0, 0, 0], ["Ir", "2a", 0, 0, 0.3515], ["Sn", "4b", 0, 0.5, 0.2438], ["Ge", "2a", 0, 0, 0.5705]], "relaxed_in": "r²SCAN", "starting_structure": "a calculated one from the Open Quantum Materials Database"}, "values": {"sites": {"Sn": {"isomer_shift_mm_per_s": 2.08, "quadrupole_splitting_mm_per_s": -2.29, "Vzz_1e21_V_per_m2": 27.6, "asymmetry": 0.11, "Vzz_axis": "at right angles to c"}}}, "ground_state": {"method": "r²SCAN", "program": "dft", "energy_above_hull_meV_per_atom": 0, "magnetic_order": "none"}, "notes_on_the_results": {"notes": ["By Löwdin's projections, Sn's valence shell holds 1.42 s and 2.52 p electrons, of which the p orbital along the axis of Vzz holds 0.67 electrons, and the two across it 0.93 each on average. These counts move charge from anions to cations, so they compare only between sites with like neighbours, and to about 0.03 electron. In our tests such counts followed large changes of a gradient, but not always those of about 10%. In a few test crystals an s electron was worth about +3.6 mm/s of shift, and a p electron −0.4."]}, "run_times": {"this_property": ["r²SCAN single point with electric field gradients, 2 runs (5 atoms): 27 s (1,600 k-points) and 48 s (3,200 k-points) on 4 vCPUs (AMD EPYC).", "r²SCAN single point (5 atoms, 864 k-points): 24 s on 4 vCPUs (AMD EPYC).", "Together these used 6.6 vCPU-minutes."]}}